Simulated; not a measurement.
{"step": "cyclo[C(CH2CH)CHCHCHCH]* → cyclo[C(CH2C)CHCHCHCH]* + H*", "face": "Ir(100)", "about": "Part of a network of reactions for the thermal atomic layer deposition of Ir on itself. The slab was cut from the crystal at rev-vdW-DF2's lattice (a = 3.859 Å), and is 7.7 Å thick, with its lowest 60% of atoms held. In rev-vdW-DF2 its surface energy is 22% above that of the lowest face that was tried, (111). In rev-vdW-DF2's tests of this slab with Cl, CO and an adatom, a finer k-mesh than the energies' moved an energy of adsorption by up to 0.009 eV (0.5%), a wider cell (where the site was the same) by 0.02 eV (0.9%), and more held layers by 0.06 eV (3.3%), where the percentages are of those energies' mean size. This face is as it was cut. A real clean Ir(100) takes on a denser, nearly hexagonal top layer, which many adsorbates undo, and which wasn't calculated.", "method": "Plane-wave PAW DFT in our DFT code. rev-vdW-DF2 made the structures and vibrations, from starts that learned potentials proposed, and r²SCAN+rVV10, optB88-vdW and RPBE are single points on those structures. optB88-vdW is close kin to rev-vdW-DF2, so their agreement shows little, and RPBE has no dispersion, so it binds large fragments too weakly. A star marks what is adsorbed. Each fragment is alone in its cell on a clean face, where a film that grows is crowded and rough. Energies are electronic, with no zero-point energy unless they say so. The slab is Ir80, with its lowest 48 atoms held, in a cell of 1.19 nm² by 25 Å, with a dipole correction. Its k-mesh is 2×2 shifted for structures and 3×3 shifted for energies, which are extrapolated from a Gaussian smearing of 0.2 eV. Each energy had a search for lower electronic states. rev-vdW-DF2's also tested for a magnet, and the other methods have spin only where it found one. Wavenumbers are with the slab held still, so by the reduced mass the stretch of a bond to one of its atoms is too low, by up to about half where that atom is much the lighter. Reactants and products are each at their lowest found, and apart, from runs that aren't among those timed here. Atoms count as bonded within 1.22 times the sum of their covalent radii plus 0.1 Å, and hollows of different stacking aren't told apart.", "search": "The learned potential PET-MAD began 18 scans and 40 guesses with the bonds half made, and refined the lowest, which it also tried at 24 other places. Another learned potential climbed from 32 copies of the lowest tops. DFT tried 1 of the lowest paths, and a lower one may exist. Moves between sites and conformers are taken to be faster than the step. One calculator jumped between all these structures, which is the likely cause of any warning on its trajectory's energy.", "known_errors": ["Against 15 barriers of small molecules on Ru, Rh, Ir and NiAl, derived from measurements (three are those of functionals that match molecular beams, one of them RPBE), the mean absolute error was 0.41 eV (46% of the mean size) in rev-vdW-DF2, 0.50 (55%) in r²SCAN+rVV10, 0.35 (39%) in optB88-vdW and 0.16 (18%) in RPBE. On average rev-vdW-DF2 put the 7 from the gas 0.56 eV (77%) too low, the 5 splittings on the surface 0.29 eV (31%) too low and the 3 recombinations 0.28 eV (22%) too high. In rev-vdW-DF2, 29 differences between them of over 0.2 eV (0.87 on average) were 58% off, and 86% had the right sign. So rev-vdW-DF2 missed our pass mark (0.2 eV and 25%, with differences under 50% off and 85% right in sign). RPBE met it. Trends between faces are barely tested. No measured case had a halogen, a precursor or a large ligand, or was on Mo or a silicide.", "A random 162 steps were searched again on PET-MAD alone, about three times as hard and from another seed. In rev-vdW-DF2 its top was over 0.1 eV lower (about 14% of a typical barrier) in 24, and that much higher in 11. Only 10 of the lower ones were converged saddles that lead to the products, and those were at most 0.5 eV lower.", "As a test of the program alone, VASP made r²SCAN+rVV10 single points on the same structures for 1099 steps of smaller fragments without spin. Its barriers differed from our DFT code's by a mean 0.004 eV (0.6% of their mean size), and by at most 0.03."], "outcome": "The top is a saddle that was converged on DFT's forces, with a negative curvature along its mode. DFT relaxations from its two sides gave the structures before and after it. Those could stop at 0.05 eV/Å, so either may be a shelf and no true minimum.", "top_above_the_reactants_eV": {"rev-vdW-DF2": 0.67, "r²SCAN+rVV10": 0.63, "optB88-vdW": 0.72, "RPBE": 0.71, "range": "0.09 eV, 13% of their mean size (0.09 eV without RPBE)"}, "reaction_energy_eV": {"rev-vdW-DF2": -0.14, "r²SCAN+rVV10": -0.25, "optB88-vdW": -0.1, "RPBE": -0.1, "range": "0.15 eV, 102% of their mean size (0.15 eV without RPBE)", "signs": "agree"}, "rates": {"about": "By transition-state theory, at kT/h over the highest in free energy of the top and the two sides, with no tunnelling, diffusion or count of equivalent paths. Where two fragments meet, a constant is per site, and is to be multiplied by both coverages. The adsorbate's atoms vibrate harmonically on a rigid slab, with imaginary modes and those under 50 cm⁻¹ raised to that, which understates the entropy of what is loosely bound.", "°C": [200, 300, 400], "forward": {"rev-vdW-DF2_zero_point_change_to_the_top_eV": -0.14, "rev-vdW-DF2_prefactor_over_the_top_at_300_°C_per_s": "8.5e+12", "log10_rate_constant_per_s": {"rev-vdW-DF2": [7.3, 8.3, 9.1], "r²SCAN+rVV10": [7.6, 8.6, 9.3], "optB88-vdW": [6.7, 7.9, 8.7], "RPBE": [6.8, 7.9, 8.7], "range": [0.9, 0.7, 0.6], "range_without_RPBE": [0.9, 0.7, 0.6]}}, "backward": {"rev-vdW-DF2_zero_point_change_to_the_top_eV": -0.02, "rev-vdW-DF2_prefactor_over_the_top_at_300_°C_per_s": "8.4e+12", "log10_rate_constant_per_s": {"rev-vdW-DF2": [4.5, 6.0, 7.0], "r²SCAN+rVV10": [3.7, 5.4, 6.5], "optB88-vdW": [4.4, 5.9, 7.0], "RPBE": [4.5, 6.0, 7.0], "range": [0.8, 0.6, 0.5], "range_without_RPBE": [0.8, 0.6, 0.5]}}}, "in_rev-vdW-DF2": {"apart": {"cyclo[C(CH2CH)CHCHCHCH]*": "C to 2 Ir; C to 1 Ir (×5)", "cyclo[C(CH2C)CHCHCHCH]*": "C to 2 Ir; C to 1 Ir (×4)", "H*": "H to 2 Ir"}, "along_the_path": {"before": {"eV_against_the_top_on_the_structures_mesh": -0.67, "parting_C1–H2_Å": 1.1, "bonded": "C to 2 Ir; C to 1 Ir (×5)"}, "top": {"eV_against_the_top_on_the_structures_mesh": 0.0, "parting_C1–H2_Å": 1.41, "bonded": "C to 2 Ir; H to 1 Ir; C to 1 Ir (×5)"}, "after": {"eV_against_the_top_on_the_structures_mesh": -0.83, "parting_C1–H2_Å": 2.84, "bonded": "C to 2 Ir; H to 2 Ir; C to 1 Ir (×4)"}}, "at_the_top": {"bonds_to_the_slab_Å": {"C1–Ir(s)": [1.93, 2.0], "H2–Ir(s)": [1.72], "C6–Ir(s)": [2.47], "C7–Ir(s)": [2.15], "C9–Ir(s)": [2.15], "C11–Ir(s)": [2.14], "C13–Ir(s)": [2.19]}, "own_bonds_Å": {"C1–C3": 1.5, "C3–C6": 1.52, "C6–C7": 1.46, "C7–C9": 1.5, "C9–C11": 1.51, "C6–C13": 1.44, "C11–C13": 1.49}, "bader_charge_e": -0.33, "bader_charges_e": {"C1": -0.29, "C3": 0.07, "C6": -0.07, "C7": -0.1, "C9": -0.09, "C11": -0.09, "C13": -0.09}, "work_function_eV": {"clean": 5.81, "with_it": 4.61}, "d_band_centre_of_the_bonded_atoms_when_clean_eV": -2.02, "largest_move_of_a_slab_atom_Å": 0.19, "wavenumbers_cm-1": "697i 118 151 160 287 323 403 425 436 473 503 563 613 620 694 741 809 820 842 881 896 900 921 947 1008 1097 1107 1114 1198 1209 1237 1246 1298 1351 1410 1749 2926 2978 3004 3018 3045 3073", "structure_Å": "C1 0.00 0.00 1.46; H2 -0.98 -0.98 1.68; C3 0.09 0.88 2.67; H4 -0.75 0.71 3.36; H5 1.04 0.69 3.21; C6 0.07 2.32 2.19; C7 -1.16 3.09 2.07; H8 -2.05 2.79 2.64; C9 -0.79 4.54 2.01; H10 -1.33 5.23 2.67; C11 0.72 4.61 2.03; H12 1.18 5.36 2.67; C13 1.21 3.20 2.13; H14 2.15 2.96 2.63; Ir(s) -1.50 -0.33 0.17; Ir(s) 1.35 -0.36 0.12; Ir(s) 1.36 2.43 0.09; Ir(s) -1.46 2.44 0.05; Ir(s) -1.41 5.12 0.03; Ir(s) 1.30 5.13 0.03"}}, "run_times": ["a search for a fragment's poses with the learned potential PET-MAD (94 atoms): 699 s on 16 vCPUs (Intel Xeon).", "a search for a step's saddles with the learned potential PET-MAD (94 atoms): 876 s on 16 vCPUs (AMD EPYC).", "rev-vdW-DF2 search for a saddle and its ends in our DFT code, with the learned potential PET-MAD choosing the steps (94 atoms): 1,595 s on 16 vCPUs (Intel Xeon).", "rev-vdW-DF2 relaxation of a slab in our DFT code (80 atoms): 58 s on 16 vCPUs (Intel Xeon).", "rev-vdW-DF2 single point on a slab in our DFT code, with a search for lower electronic states, 3 runs (80 to 94 atoms): 29 to 641 s each on 16 vCPUs (AMD EPYC).", "r²SCAN+rVV10 single point on a slab in our DFT code, with a search for lower electronic states, 2 runs (80 to 94 atoms): 193 to 195 s each on 16 vCPUs (AMD EPYC).", "optB88-vdW single point on a slab in our DFT code, with a search for lower electronic states, 2 runs (80 to 94 atoms): 49 to 197 s each on 16 vCPUs (AMD EPYC, Intel Xeon).", "RPBE single point on a slab in our DFT code, with a search for lower electronic states, 2 runs (80 to 94 atoms): 56 to 114 s each on 16 vCPUs (AMD EPYC, Intel Xeon).", "searches for saddles and their ends with a learned potential, and not DFT (94 atoms): 18 s on one shared H100.", "rev-vdW-DF2 force constants of an adsorbate by finite differences in our DFT code, 3 runs (94 atoms): 708 to 2,168 s each on 16 vCPUs (AMD EPYC, Intel Xeon)."]}